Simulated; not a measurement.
{"material": "amorphous Ge₄₆S₃₅Se₁₉", "family": "infrared chalcogenide glasses", "design": {"base": "Ge", "second": "Se", "second_percent": 19, "third": "S", "third_percent": 35, "fourth": null, "fourth_percent": 0}, "nominal_atomic_percent": {"Ge": 46.0, "S": 35.0, "Se": 19.0}, "method": "One cell of this glass, which learned potentials quenched from the melt and DFT then relaxed. One cell's values scatter about the glass's. The melts were cooled under a load, which was chosen to bring six trial glasses near their measured densities. So fast a quench leaves more disorder than a real glass has, and the composition may really crystallise or unmix. VASP then calculated the cells in r²SCAN+rVV10 at one k-point, without spin. A cell counts as relaxed if no force is over 0.15 eV/Å. A learned potential proposes how the ions follow a strain or a field, and directions in which it slides are pinned. That can leave one cell's modulus a fifth too high. The moduli are Voigt's averages, an upper bound. Neighbours are counted within 0.4 Å of the sum of their covalent radii but not across four-membered rings, and their means are over the atoms. The mean bond length averages each kind of bond's median. The formation energy is from the elements' crystals and molecules, whose runs had their own cutoff and k-meshes, with no correction. The electrons' responses are plain r²SCAN's. The spectrum is of independent electrons on a finer mesh, with the empty bands raised by HSE06's shift. Tauc's line is fitted where α is 100,000 to 400,000 per cm. The index is at 1550 nm, from that spectrum alone. The index leaves out the defects' absorption, below the Tauc gap or under 0.25 eV in r²SCAN. A nearly gapless cell's index can be a fifth from the others'.", "check_against_measurements": {"summary": "Against measurements on chalcogenide films and glasses, this method's mean error, and its root-mean-square error in a change, were: density 3% low and 4% (32 cases, and 1 with no value); Young's modulus 14% low and 20% (32 cases); index 7% high and 11% (18 cases); dielectric constant κ 4% high and 24% (8 cases, and 2 with no value); Tauc gap 22% low and 29% (27 cases). Over amorphous materials of all sorts, they were 1% high and 2% for 50 bond lengths, and 1% high and 13% for 53 coordination numbers. Between like materials the Tauc gap did no better than predicting no change. There were too few cases to judge dielectric constant κ. No formation energy or thermal conductivity was compared.", "properties": {"density": {"bar": "met", "least_change_taken_as_resolved": "10%"}, "Young's modulus": {"bar": "missed, with an error in a change of 20%, against a bar of 13% and 44% for predicting no change", "least_change_taken_as_resolved": "22%"}, "refractive index": {"bar": "missed, with an error in a change of 11%, against a bar of 3.5% and 22% for predicting no change", "least_change_taken_as_resolved": "13%"}, "mean bond length": {"bar": "missed, with an error in a change of 2.7% among films, against a bar of 2% and 22% for predicting no change", "least_change_taken_as_resolved": "4%"}, "mean coordination number": {"bar": "missed, with an error in a change of 13% (15% among films), against a bar of 10% and 69% for predicting no change", "least_change_taken_as_resolved": "17%"}}, "failed": {"Tauc gap, between like materials": "an error in a change of 29%, against a bar of 9% and 24% for predicting no change"}}, "atoms_in_the_cell": {"Ge": 46, "S": 35, "Se": 19}, "density_g_per_cm3": 3.782, "youngs_modulus_gpa": 26.105, "mean_coordination": 2.9, "mean_bond_length_angstrom": 2.369, "formation_energy_ev_per_atom": -0.172, "bulk_modulus_gpa": 17.034, "shear_modulus_gpa": 10.487, "failures": [], "structure_from_the_learned_potential": {"cubic_cell_side_angstrom": 13.662, "positions_angstrom": {"Ge": [[8.876, 10.818, 3.312], [8.585, 6.55, 8.451], [3.968, 4.444, 12.007], [11.704, 3.552, 0.707], [7.718, 0.294, 4.37], [5.987, 7.88, 0.684], [11.77, 5.19, 8.545], [8.385, 10.207, 0.732], [2.352, 1.191, 9.523], [8.298, 0.581, 7.331], [0.676, 0.589, 11.328], [12.447, 7.001, 3.3], [1.258, 0.02, 3.085], [1.045, 11.721, 0.278], [13.026, 10.181, 6.649], [8.687, 4.458, 9.808], [0.006, 12.27, 9.892], [1.314, 4.342, 10.134], [3.789, 11.917, 8.263], [9.157, 0.224, 11.033], [5.823, 10.631, 8.0], [12.075, 2.564, 11.317], [2.064, 6.316, 4.757], [4.045, 0.87, 0.508], [12.887, 12.577, 4.263], [5.319, 7.54, 3.667], [9.765, 4.73, 2.997], [3.595, 10.018, 12.812], [8.336, 1.993, 2.641], [11.516, 11.424, 1.41], [0.233, 9.074, 11.709], [1.84, 10.78, 9.22], [2.391, 6.501, 0.93], [0.674, 3.454, 3.192], [4.273, 4.67, 0.907], [10.89, 10.16, 9.089], [6.099, 9.079, 9.884], [9.425, 2.509, 8.465], [2.085, 2.599, 6.073], [2.437, 12.865, 6.397], [5.178, 7.362, 7.194], [0.346, 6.455, 9.045], [10.497, 11.555, 5.246], [7.988, 11.884, 8.142], [7.648, 1.253, 0.355], [6.705, 2.439, 12.082]], "S": [[6.022, 5.949, 1.818], [9.681, 0.596, 13.126], [4.51, 2.124, 12.028], [10.792, 1.102, 9.748], [2.632, 4.32, 3.852], [13.406, 2.808, 9.461], [10.565, 6.15, 4.416], [2.35, 9.23, 10.826], [4.101, 7.611, 13.115], [5.24, 9.394, 6.223], [3.059, 3.28, 9.104], [2.137, 12.534, 12.189], [12.55, 10.812, 11.233], [12.223, 11.973, 8.087], [12.737, 10.581, 3.047], [13.232, 5.002, 2.031], [9.959, 12.694, 2.391], [7.228, 1.058, 10.366], [7.015, 11.892, 4.127], [10.633, 7.056, 7.797], [10.601, 9.882, 0.142], [10.783, 3.603, 7.122], [1.676, 4.09, 12.355], [5.683, 9.389, 2.263], [1.012, 9.198, 7.912], [4.323, 0.099, 9.316], [13.644, 6.599, 5.325], [9.316, 10.438, 7.075], [1.0, 11.388, 5.379], [12.826, 12.927, 0.398], [9.721, 0.233, 5.578], [10.755, 4.749, 10.654], [1.15, 0.642, 7.551], [7.992, 8.088, 13.535], [4.798, 7.346, 9.404]], "Se": [[12.874, 7.067, 11.227], [7.711, 3.933, 3.848], [8.961, 11.566, 10.408], [10.757, 2.44, 2.902], [0.627, 9.341, 0.349], [2.58, 11.966, 2.042], [3.27, 6.025, 6.778], [3.179, 0.611, 4.585], [1.175, 1.866, 1.534], [2.846, 7.889, 3.154], [4.986, 2.669, 1.981], [9.888, 5.217, 0.71], [6.356, 1.198, 6.129], [8.318, 8.251, 10.096], [6.195, 13.136, 0.567], [5.708, 10.549, 11.67], [7.156, 4.71, 11.568], [7.179, 6.252, 6.557], [13.448, 2.527, 5.117]]}}, "structure_relaxed_by_dft": {"cubic_cell_side_angstrom": 13.783, "positions_angstrom": {"Ge": [[8.985, 10.912, 3.437], [8.646, 6.658, 8.56], [4.107, 4.551, 12.02], [11.769, 3.455, 0.782], [7.754, 0.268, 4.427], [6.022, 7.984, 0.66], [11.876, 5.271, 8.673], [8.465, 10.379, 0.781], [2.321, 1.204, 9.568], [8.372, 0.607, 7.413], [0.687, 0.578, 11.438], [12.621, 6.979, 3.404], [1.285, 0.015, 3.042], [1.031, 11.834, 0.273], [13.158, 10.272, 6.667], [8.762, 4.528, 9.889], [0.016, 12.35, 9.979], [1.337, 4.388, 10.258], [3.784, 12.057, 8.29], [9.262, 0.258, 11.163], [5.857, 10.781, 8.081], [12.156, 2.655, 11.42], [2.122, 6.304, 4.778], [4.1, 0.926, 0.436], [12.942, 12.801, 4.259], [5.323, 7.634, 3.638], [9.862, 4.732, 3.072], [3.591, 10.047, 12.952], [8.396, 1.99, 2.701], [11.589, 11.544, 1.446], [0.237, 9.143, 11.837], [1.865, 10.858, 9.296], [2.39, 6.478, 0.855], [0.695, 3.425, 3.163], [4.337, 4.757, 0.828], [11.018, 10.286, 9.236], [6.095, 9.213, 9.952], [9.516, 2.55, 8.559], [2.086, 2.59, 6.064], [2.405, 12.981, 6.413], [5.248, 7.493, 7.207], [0.38, 6.527, 9.181], [10.556, 11.605, 5.378], [8.068, 12.014, 8.255], [7.691, 1.236, 0.402], [6.786, 2.431, 12.231]], "S": [[6.067, 6.058, 1.825], [9.762, 0.626, 13.261], [4.584, 2.181, 12.095], [10.904, 1.172, 9.874], [2.653, 4.284, 3.887], [13.532, 2.849, 9.595], [10.681, 6.146, 4.497], [2.338, 9.29, 10.923], [4.141, 7.658, 13.188], [5.397, 9.533, 6.253], [3.043, 3.307, 9.177], [2.112, 12.615, 12.259], [12.679, 10.896, 11.364], [12.336, 12.048, 8.186], [12.825, 10.729, 3.09], [13.313, 4.961, 2.04], [9.995, 12.801, 2.359], [7.308, 1.046, 10.501], [7.035, 12.018, 4.073], [10.73, 7.143, 7.959], [10.707, 9.944, 0.222], [10.944, 3.633, 7.262], [1.78, 4.143, 12.471], [5.612, 9.501, 2.217], [1.065, 9.314, 7.924], [4.312, 0.134, 9.353], [0.05, 6.514, 5.436], [9.354, 10.533, 7.189], [0.934, 11.573, 5.389], [12.927, 13.049, 0.42], [9.759, 0.132, 5.641], [10.837, 4.815, 10.752], [1.132, 0.639, 7.605], [8.032, 8.222, 13.652], [4.794, 7.487, 9.402]], "Se": [[13.052, 7.089, 11.385], [7.756, 3.979, 3.845], [9.074, 11.722, 10.529], [10.807, 2.42, 3.035], [0.655, 9.435, 0.356], [2.623, 12.066, 2.003], [3.523, 5.939, 6.676], [3.211, 0.618, 4.619], [1.305, 1.902, 1.481], [2.832, 7.866, 3.14], [5.064, 2.714, 1.906], [9.973, 5.174, 0.77], [6.411, 1.209, 6.23], [8.306, 8.356, 10.199], [6.192, 13.254, 0.524], [5.673, 10.668, 11.732], [7.338, 4.705, 11.759], [7.265, 6.338, 6.663], [13.574, 2.491, 5.099]]}}, "run_times": ["melt and quench on a learned NEP in LAMMPS, and an anneal on PET-MAD-S 1.6, 6 runs (100 atoms): 1,244 to 1,443 s each on 4 vCPUs (AMD EPYC).", "r²SCAN+rVV10 relaxation in VASP, 6 runs (100 atoms): 300 to 967 s each on 16 vCPUs (AMD EPYC, Intel Xeon).", "r²SCAN response to a field in VASP, with no result: 3,271 s on 16 vCPUs (Intel Xeon).", "r²SCAN+rVV10 elastic constants in VASP, 6 runs (100 atoms): 712 to 1,506 s each on 16 vCPUs (AMD EPYC).", "HSE06 levels in VASP, 4 runs (100 atoms): 129 to 226 s each on 16 vCPUs (AMD EPYC, Intel Xeon).", "r²SCAN optical spectrum in VASP, 4 runs (100 atoms): 447 to 721 s each on 16 vCPUs (AMD EPYC).", "r²SCAN response to a field in VASP, 3 runs (100 atoms): 2,034 to 2,976 s each on 16 vCPUs (AMD EPYC).", "r²SCAN+rVV10 force constants in VASP, 3 runs (100 atoms): 587 to 1,002 s each on 16 vCPUs (AMD EPYC)."]}